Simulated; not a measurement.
{"formula": "Ca3Rh4P4", "space_group": "I-43m", "property": "optical response and colour of a metal", "method": {"name": "r²SCAN", "program": "dft", "known_error": "In our tests on 21 metals, its reflectance near 633 nm missed the measured one by 4 percentage points in the median, but by 19 to 28 in copper, TiN and AuAl₂, and in an earlier test by 38 in VN."}, "notes": ["The spectrum is that of independent particles, without local fields or spin–orbit coupling. The free electrons' damping isn't calculated, but taken as 0.1 eV. The transitions between bands are smeared by 0.1 eV, and their lifetimes, which would smooth peaks and dips, are left out.", "A reflectance is a flat surface's at normal incidence, and the colour is that of its mirror reflection in daylight. They and ε are means over polarisations. The film is free-standing and has that mean ε, and the sunlight is AM1.5G. The sphere is far smaller than the wavelength, and a value for a range is a mean over photon energy.", "The lowest plasmon is taken as the first energy at which ε₁ rises through zero with an ε₂ under 2, or under 5 if that zero is sharp. The strongest peak of energy loss can lie far higher. Over 8 eV ε₁ often grazes zero, so the plasmon can be many eV wide, and another zero could have counted. Its energy hasn't been tested against measurement."], "caution": "The crystal's structure or ground state is in some doubt; see the notes after the results.", "values": {"unscreened_plasma_energy_of_free_electrons_eV": 3.03, "lowest_plasmon_eV": 16.23, "interband_onset_eV": null, "reflectance_percent": {"450 nm": 38, "550 nm": 45, "633 nm": 48, "650 nm": 48}, "permittivity_at_633_nm": {"ε1": 1.2, "ε2": 15}, "interband_ε2": {"0.5 eV": 55, "0.75 eV": 23, "1 eV": 18, "1.25 eV": 16, "1.5 eV": 15, "2 eV": 15, "3 eV": 9.6, "5 eV": 6.0}, "colour_CIELAB": {"L*": 73, "a*": 0, "b*": 7, "C*": 7}, "sunlight_absorbed_by_an_opaque_piece_percent": 51, "daylight_through_a_10_nm_film_percent": 34, "absorption_of_a_small_sphere_in_water_um2_per_um3": {"400 to 700 nm": 20, "700 to 1350 nm": 7.4}, "mean_interband_ε2_from_800_to_2500_nm": 23}, "structure": {"cell": {"a": 7.33}, "sites": [["Ca", "6b", 0, 0.5, 0.5], ["Rh", "8c", 0.1456, 0.1456, 0.1456], ["P", "8c", 0.3207, 0.3207, 0.3207]], "relaxed_in": "r²SCAN", "starting_structure": "a calculated one from the Alexandria database"}, "ground_state": {"method": "r²SCAN", "program": "dft", "energy_above_hull_meV_per_atom": 96, "magnetic_order": "none"}, "notes_on_the_results": {"notes": ["The mean ε₁ first rises through zero at 1.18 eV, but with an ε₂ of 18 that is too damped to count as a plasmon. The lowest zero that is sharp, or has little loss, is the plasmon at 16.23 eV.", "The mean ε₂ of the transitions between bands is already over 1 at 0.3 eV, the lowest energy that is looked at, so no onset is given. A clear window, in which it stays under 1 just above the plasmon, is looked for only where the plasmon lies under 5 eV.", "The absorption of a small sphere of it in water has no strong, clear peak between 0.5 and 5 eV, but rises to 58 μm² per μm³ by 5 eV. The sphere's plasmon needs ε₁ near −3.5 and a small ε₂.", "The remaining notes are on the crystal's structure and ground state.", "Another structure of this formula, one built by analogy with a form of Nd₃Rh₄P₄, in space group Immm, lies 87 meV per atom below the crystal."]}, "run_times": {"this_property": ["r²SCAN single point with independent-particle optics (11 atoms, 7×7×7 k-mesh, 154 bands, k·p interpolation between the k-points): 91 s on 4 vCPUs (Intel Xeon)."]}}